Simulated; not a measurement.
{"formula": "MnAgZn", "space_group": "P4/nmm", "property": "magnetic moments under pressure", "method": {"name": "r²SCAN, from cells of slightly less and more volume with the shape and atoms relaxed, at 0 K", "program": "dft", "known_error": "In our tests of r²SCAN on three strongly magnetic metals, the net moment's fall with pressure was within 12% of the measured one in two of them, but three times too small in YFe₂, and in 29 crystals whose d ln m/d ln V was 1 or more, another meta-GGA found no magnetic order in half, and typically differed by a factor of two in the rest."}, "notes": ["r²SCAN can give V, Cr or Mn moments that are too large, or that the real metal lacks, and may then make it far too soft. In one test, on ten metals in which a third or more of the atoms were of those elements and had at least 1 μB, three bulk moduli were 24 to 43% below the measured ones, and the rest within 18%.", "The remaining notes are on the crystal's structure and ground state.", "r²SCAN can give a metal moments that are too large, or that the real one lacks, and can choose the wrong order.", "r²SCAN's large moments on Mn made several metals' volumes over 5% too large in our tests."], "values": {"log_moment_slope_with_log_volume": 0.7, "hydrostatic_bulk_modulus_GPa": 94.1}, "structure": {"origin_choice": 2, "cell": {"a": 2.912, "c": 10.803}, "sites": [["Mn", "2c", 0.25, 0.25, 0.0791], ["Ag", "2c", 0.25, 0.25, 0.4044], ["Zn", "2c", 0.25, 0.25, 0.7631]], "relaxed_in": "r²SCAN", "starting_structure": "a calculated one from the Alexandria database"}, "ground_state": {"method": "r²SCAN", "program": "dft", "energy_above_hull_meV_per_atom": 34, "magnetic_order": "antiferromagnetic"}, "notes_on_the_results": {"notes": ["With 2% less and more volume (steps of 0.02 in ln V), and the shape and atoms relaxed, in the same magnetic order, the pressure changes by +1.97 and −1.80 GPa, which is a bulk modulus of 94.1 GPa. Each 1% of volume changes a by 0.31% and c by 0.37%.", "The integral of the spin density's size, which is 1.37 μB per atom, changes by −1.44% when squeezed and by +1.35% when stretched, so d ln m/d ln V is 0.70."]}, "run_times": {"this_property": ["r²SCAN relaxation in a fixed cell, 7 runs (6 atoms, 972 k-points, spin-polarised): from 15 s (1 step) to 55 s (4 steps) on 16 vCPUs (Intel Xeon), summing to 3.4 min."]}}